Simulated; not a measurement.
{"formula": "Y3CuAg", "space_group": "Cmcm", "property": "relaxed structure and formation energy", "method": {"name": "r²SCAN", "program": "dft", "known_error": "On alloys and other crystals with few anions or none in our tests, it missed measured formation enthalpies by 0.05 eV per atom and volumes by 1.5% on average. Its competing phases and elements may have used any of our builds. Put on one zero, their energies agreed within 0.13 meV per atom in nine of ten, but about one magnetic run in fifty ended in another state."}, "notes": ["A learned potential took the relaxation's first steps, and DFT finished it. No distortion of lower symmetry was looked for, except any that an order of spins or orbitals brings, so the crystal may be unstable against one.", "The hull is built from a list of measured and predicted phases of these elements, in the same method. Most of those were relaxed by a learned potential and then loosely by DFT, which in a few left the potential's cell as it was.", "In our tests the cohesive energies of 22 transition metals missed by 0.4 eV per atom on average, and a compound carries its elements' errors in proportion.", "The states at the Fermi level are averaged over about 0.1 eV.", "A label such as Y1 counts that element's sites, in the structure's order.", "The formation energy is relative to hcp Y (ferromagnetic in r²SCAN, unlike the real metal; the moments lower that metal by about 40 meV per Y atom), fcc Cu and fcc Ag.", "Our list of phases has no other structure of this formula, so none was compared.", "r²SCAN can give a metal moments that are too large, or that the real one lacks, and can choose the wrong order."], "structure": {"cell": {"a": 5.045, "b": 19.359, "c": 5.039}, "sites": [["Y", "4c", 0, 0.0679, 0.25], ["Y", "4c", 0, 0.2502, 0.25], ["Y", "4c", 0, 0.4324, 0.25], ["Cu", "4c", 0, 0.6574, 0.25], ["Ag", "4c", 0, 0.842, 0.25]], "relaxed_in": "r²SCAN", "before_relaxation": {"source": "a calculated one from the Alexandria database", "space_group": "Cmcm", "cell": {"a": 5.043, "b": 19.575, "c": 5.045}, "sites": [["Y", "4c", 0, 0.0672, 0.25], ["Y", "4c", 0, 0.2501, 0.25], ["Y", "4c", 0, 0.433, 0.25], ["Cu", "4c", 0, 0.6597, 0.25], ["Ag", "4c", 0, 0.8409, 0.25]]}}, "values": {"formation_energy_eV_per_atom": -0.189, "energy_above_hull_meV_per_atom": 40, "cohesive_energy_eV_per_atom": 4.01, "band_gap_eV": 0.0, "states_at_fermi_level_per_eV_per_atom": 0.57, "unenhanced_sommerfeld_coefficient_mJ_per_K2_per_mol_of_atoms": 1.35, "density_g_per_cm3": 5.91, "volume_Å3_per_atom": 24.61, "magnetic_order": "antiferromagnetic", "kind_of_order_is_decided_in_this_method": true, "net_moment_μB_per_formula_unit": 0.0, "dimensions_of_bonding": 3, "is_polar": false, "nearest_neighbours_Å": {"Y–Ag": 3.06, "Y–Cu": 3.06}, "neighbours": {"Y1": "2 Cu at 3.06 Å, 2 Ag at 3.06 Å and 9 Y (1 at 3.53, 4 at 3.57 and 4 at 3.64 Å)", "Y2": "4 Ag at 3.09 Å, 4 Cu (2 at 3.09 and 2 at 3.10 Å) and 6 Y (2 at 3.53 and 4 at 3.57 Å)", "Y3": "2 Cu at 3.06 Å, 2 Ag at 3.07 Å and 9 Y at 3.53 to 3.64 Å", "Cu": "8 Y (4 at 3.06, 2 at 3.09 and 2 at 3.10 Å) and 5 Ag at 3.57 Å", "Ag": "8 Y (2 at 3.06, 2 at 3.07 and 4 at 3.09 Å) and 5 Cu at 3.57 Å"}, "lowest_mixture_of_other_formulas": [{"formula": "Y2Ag", "space_group": "Pnma", "share_of_atoms": 0.6, "formation_energy_eV_per_atom": -0.221, "structure_is_by_analogy": true}, {"formula": "YCu", "space_group": "Pnma", "share_of_atoms": 0.4, "formation_energy_eV_per_atom": -0.242, "structure_is_from": "the Materials Project"}], "energy_above_that_mixture_meV_per_atom": 40}, "run_times": {"relaxation_and_ground_state": ["The learned potential PET-MAD, first guess at the structure, which DFT may not use (10 atoms): 14 s on 4 vCPUs (AMD EPYC).", "r²SCAN single point, 9 runs (10 atoms): from 14 s (196 k-points, light settings) to 67 s (196 k-points, spin-polarised, light settings) on 4 vCPUs (AMD EPYC), summing to 5.5 min.", "r²SCAN single point, 18 runs (spin-polarised): from 10 s (10 atoms, 240 k-points, light settings) to 59 s (20 atoms, 108 k-points, light settings) on 16 vCPUs, summing to 9.9 min.", "r²SCAN relaxation (10 atoms, 160 k-points, spin-polarised, 5 steps): 33 s on 16 vCPUs (Intel Xeon).", "r²SCAN single point with band energies (20 atoms, 192 k-points, bands at 126 k-points, spin-polarised): 1.7 min on 16 vCPUs (AMD EPYC).", "Together these used 3.6 vCPU-hours."]}}